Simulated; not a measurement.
{"formula": "HgCrSbCl6", "space_group": "P312", "property": "magnetic ground state among collinear orders", "method": {"name": "r²SCAN+U+rVV10 (U = 1 eV on Cr)", "program": "dft", "known_error": "On oxides and halides with a U in our tests, it told rightly whether a magnet has a net moment or is an antiferromagnet in 158 of 184, missed measured ordered moments by 0.3 μB on average, and gave an order to 10 of 11 that really have none. Its competing phases and elements may have used any of our builds. Put on one zero, their energies agreed within 0.13 meV per atom in nine of ten, but about one magnetic run in fifty ended in another state."}, "notes": ["The moments are spins alone, and a site's is that within a sphere whose radius is about 0.4 of its atom's shortest bond.", "The values with spin–orbit coupling rest on a further run, with no atom moved and the spins started along c. All the others leave it out.", "In our tests on five chlorides and bromides, the gap in r²SCAN with a U was up to 1.5 eV too narrow.", "The nearest spins form triangles, whose three spins can't all be opposed. So a non-collinear order, which this search leaves out, may be lower."], "caution": "Some of these results are doubtful; see the notes after them.", "structure": {"cell": {"a": 6.434, "c": 8.247}, "sites": [["Hg", "1a", 0, 0, 0], ["Cr", "1d", "1/3", "2/3", 0.5], ["Sb", "1f", "2/3", "1/3", 0.5], ["Cl", "6l", 0.0354, 0.3715, 0.6698]], "relaxed_in": "r²SCAN+U+rVV10 (U = 1 eV on Cr)", "starting_structure": "a calculated one from the Alexandria database"}, "values": {"magnetic_order": "antiferromagnetic", "kind_of_order_is_decided_in_this_method": true, "net_moment_μB_per_formula_unit": 0.0, "site_moments_μB": {"Cr": [2.74, -2.74]}, "with_spin_orbit": {"sizes_of_spin_moments_μB": {"Cr": 2.74}}, "without_it_on_the_same_k_points": {"sizes_of_spin_moments_μB": {"Cr": 2.74}}, "list_of_orders": [{"order": "the ground state's order (spins opposed in 2/3 of the Cr–Cr pairs at 6.43 Å and all at 8.25 Å)", "energy_meV_per_magnetic_atom": -2.5}, {"order": "spins opposed in 2/3 of the Cr–Cr pairs at 6.43 Å and none at 8.25 Å", "energy_meV_per_magnetic_atom": -2.3}, {"order": "spins opposed in none of the Cr–Cr pairs at 6.43 Å and all at 8.25 Å", "energy_meV_per_magnetic_atom": -0.1}, {"order": "parallel spins", "energy_meV_per_magnetic_atom": 0}]}, "ground_state": {"method": "r²SCAN+U+rVV10", "program": "dft", "energy_above_hull_meV_per_atom": 133}, "notes_on_the_results": {"notes": ["By their coarse meshes of k-points, the list's energies can be several meV off.", "The crystal's strongest bonds, judged by their lengths, formed layers before its relaxation, and now form a three-dimensional network.", "Spins are opposed in 2/3 of the Cr–Cr pairs at 6.43 Å and in all at 8.25 Å. The spins form alternating (101) layers, 4.6 Å apart. With its spins parallel, the net moment is 3.00 μB per formula unit, which counts the spin outside the spheres too.", "This is the lowest state found from nine collinear starts. The list's distances and energies, per Cr, are from rougher runs with fewer k-points, on the structure relaxed from parallel spins. With the full k-points, and relaxed only where that promised a gain, this state lies 2.5 meV per Cr below parallel spins. Relaxing this order promised next to no gain, so its structure is the one to which the parallel start relaxed. The list leaves out the state without moments, which lies at +3212."]}}